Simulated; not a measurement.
{"formula": "Pu2BrCl4", "space_group": "R-3m", "property": "relaxed structure and formation energy", "method": {"name": "r²SCAN+U (U = 1 eV on Pu)", "program": "dft", "known_error": "On 18 oxides and halides of Np and Pu in our tests, each left out of the fit of its elements' energies, it missed measured formation enthalpies by 0.04 eV per atom on average, but, partly against estimated enthalpies, it put some halides 0.05 to 0.27 too low."}, "notes": ["A learned potential took the relaxation's first steps, and DFT finished it. No distortion of lower symmetry was looked for, except any that an order of spins or orbitals brings, so the crystal may be unstable against one.", "The values with spin–orbit coupling rest on a further run, with no atom moved and the spins started along c. All the others leave it out.", "The hull is built from a list of measured and predicted phases of these elements, in the same method. Most of those were relaxed by a learned potential and then loosely by DFT, which in a few left the potential's cell as it was.", "The energies of the metals with a U, and of O₂, F₂ and Cl₂, each have a shift that is fitted to measured formation enthalpies.", "The density takes Pu's mass number as 244.", "The states at the Fermi level are averaged over about 0.1 eV.", "A label such as Cl1 counts that element's sites, in the structure's order.", "The formation energy is relative to Pu's fitted energy, solid Br₂ and Cl₂'s fitted energy.", "Our list of phases has no other structure of this formula, so none was compared.", "In our tests, r²SCAN+U put plutonium's dihalides, Pu₂Cl₅ and Pu₂Br₅ 40 to 110 meV per atom below mixtures of the metal and the trihalide. That is doubtful, since a study of the phase diagram of Pu and PuCl₃ found no lower chloride (Los Alamos report LADC-5728).", "The moments on plutonium are the spins alone, without the orbital moment, which opposes the spin and is usually as large or larger. The real moments on plutonium, and their order, may be quite different, and in many such metals they vanish. With five 5f electrons plutonium's real moment is about 1 μB at most, and with six it is zero, so a larger spin here doesn't mean a larger real moment.", "Plutonium has no stable isotope, so this crystal is radioactive.", "The formation energy isn't corrected for spin–orbit coupling.", "r²SCAN+U can choose the wrong magnetic order, or give one to a crystal that really has none."], "caution": "Some of these results are doubtful; see the notes after them.", "values": {"formation_energy_eV_per_atom": -2.308, "energy_above_hull_meV_per_atom": 51, "band_gap_eV": 0.0, "states_at_fermi_level_per_eV_per_atom": 1.18, "unenhanced_sommerfeld_coefficient_mJ_per_K2_per_mol_of_atoms": 2.78, "density_g_per_cm3": 5.67, "volume_Å3_per_atom": 29.69, "magnetic_order": "ferromagnetic", "kind_of_order_is_decided_in_this_method": false, "net_moment_μB_per_formula_unit": 11.0, "band_gap_with_spin_orbit_eV": 0.0, "states_at_fermi_level_with_spin_orbit_per_eV_per_atom": 1.1, "dimensions_of_bonding": 3, "is_polar": false, "nearest_neighbours_Å": {"Pu–Br": 2.91, "Pu–Cl": 2.91}, "neighbours": {"Pu": "7 Cl (3 at 2.91, 1 at 2.95 and 3 at 3.05 Å) and 1 Br at 2.91 Å [PuCl₇Br cube]", "Br": "2 Pu at 2.91 Å (180° apart)", "Cl1": "4 Pu (1 at 2.95 and 3 at 3.05 Å)", "Cl2": "3 Pu at 2.91 Å"}, "lowest_mixture_of_other_formulas": [{"formula": "Pu2Cl5", "space_group": "C2/c", "share_of_atoms": 0.667, "formation_energy_eV_per_atom": -2.451, "structure_is_from": "OQMD"}, {"formula": "Pu3Br3Cl4", "space_group": "I-43d", "share_of_atoms": 0.238, "formation_energy_eV_per_atom": -2.252, "structure_is_from": "Alexandria"}, {"formula": "PuBr3", "space_group": "C2/m", "share_of_atoms": 0.095, "formation_energy_eV_per_atom": -1.983, "structure_is_from": "the Materials Project"}], "energy_above_that_mixture_meV_per_atom": 51}, "structure": {"cell": {"a": 4.936, "c": 29.543}, "sites": [["Pu", "6c", 0, 0, 0.0985], ["Br", "3a", 0, 0, 0], ["Cl", "6c", 0, 0, 0.1984], ["Cl", "6c", 0, 0, 0.4127]], "relaxed_in": "r²SCAN+U (U = 1 eV on Pu)", "before_relaxation": {"source": "a calculated one from the Alexandria database", "space_group": "R-3m", "cell": {"a": 4.904, "c": 29.524}, "sites": [["Pu", "6c", 0, 0, 0.0983], ["Br", "3a", 0, 0, 0], ["Cl", "6c", 0, 0, 0.1985], ["Cl", "6c", 0, 0, 0.4116]]}}, "notes_on_the_results": {"notes": ["Through its 1 Br and 7 Cl, Pu shares edges with 9 Pu, and a corner with 1 Pu.", "The magnetic order is undecided, since the lowest states are too close to rank with confidence.", "Occupations of the f shells' natural orbitals, out of 1 for each spin, with U = 1 eV on Pu: Pu, majority 1.00 × 3, 0.99 × 2, 0.52, 0.05 and minority 0.03, 0.01 × 6. These 5f orbitals are found without spin–orbit coupling, which would mix them, so the real states are combinations of them.", "The electrons with a U may settle in several states, and this is the lowest that a search found in this cell.", "The crystal comes out as a metal with its U, which suits insulators: a U favours moments, and an order of charges or orbitals that would open a gap can be missed."]}, "run_times": {"relaxation_and_ground_state": ["The learned potential PET-OMat, first guess at the structure, which DFT may not use (7 atoms): 12 s on 4 vCPUs (AMD EPYC).", "r²SCAN+U single point, 14 runs (spin-polarised): from 10 s (7 atoms, 32 k-points, light settings) to 93 s (14 atoms, 98 k-points, light settings) on 4 vCPUs, summing to 9.3 min.", "r²SCAN+U single point, 6 runs (spin-polarised): from 19 s (14 atoms, 100 k-points, light settings) to 2.4 min (28 atoms, 64 k-points, light settings) on 16 vCPUs (Intel Xeon), summing to 5.6 min.", "r²SCAN+U search for the lowest filling of the orbitals, 2 runs (7 atoms, 16 k-points, spin-polarised, light settings): 8 to 12 s each on 4 vCPUs (Intel Xeon).", "r²SCAN+U relaxation (7 atoms, 242 k-points, spin-polarised, 6 steps): 60 s on 16 vCPUs (Intel Xeon).", "r²SCAN+U single point with band energies, 3 runs (7 atoms, 400 k-points, spin-polarised): from 25 s (bands at 19 k-points) to 36 s (bands at 150 k-points) on 16 vCPUs (Intel Xeon), summing to 91 s.", "r²SCAN+U single point with density of states (7 atoms, 100 k-points, 800-point k-mesh for the density of states, spin-polarised): 20 s on 16 vCPUs (Intel Xeon).", "r²SCAN+U+SOC single point with density of states (7 atoms, 100 k-points, 800-point k-mesh for the density of states): 67 s on 16 vCPUs (Intel Xeon).", "Together these used 3.2 vCPU-hours."]}}